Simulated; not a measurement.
{"formula": "CaMg3Ag", "space_group": "Cmmm", "property": "plasma frequency and Fermi velocity", "method": {"name": "r²SCAN", "program": "The DFT code and BoltzTraP2 26.3.1", "known_error": "In our tests on 28 metals, its plasma frequencies missed the measured ones by 13% in the median and were mostly too high, most of all in the magnets Fe and FeSn, at 1.7 and 2.6 times the measured."}, "notes": ["BoltzTraP2 interpolated the bands from 2445 irreducible k-points. The sums over the Fermi surface are at 300 K, without spin–orbit coupling. The plasma frequency is Drude's, unscreened. All electrons are taken to have one mean free path λ, which isn't calculated. Correlations that make electrons heavier are left out."], "values": {"plasma_frequency_eV": 5.23, "rms_fermi_velocity_1e5_m_per_s": 7.52, "resistivity_times_mean_free_path_1e-16_ohm_m2": 14.3, "lowest_plasma_frequency_eV": 4.35, "highest_plasma_frequency_eV": 5.82, "resistivity_times_mean_free_path_along_best_axis_1e-16_ohm_m2": 12.4, "resistivity_times_mean_free_path_along_worst_axis_1e-16_ohm_m2": 17.9}, "structure": {"cell": {"a": 8.706, "b": 12.684, "c": 4.439}, "sites": [["Ca", "4i", 0, 0.2872, 0], ["Mg", "2a", 0, 0, 0], ["Mg", "2c", 0.5, 0, 0.5], ["Mg", "8q", 0.1924, 0.1258, 0.5], ["Ag", "4g", 0.3124, 0, 0]], "relaxed_in": "r²SCAN", "starting_structure": "a calculated one from the Alexandria database"}, "ground_state": {"method": "r²SCAN", "program": "dft", "energy_above_hull_meV_per_atom": 12, "magnetic_order": "none"}, "notes_on_the_results": {"notes": ["The plasma frequency is 5.82 eV along c, 5.41 along a and 4.35 along b, with a root mean square of 5.23. On their own k-mesh, these sums have 0.45 states per eV and atom at the Fermi level.", "The resistivity times λ is 12.4 × 10⁻¹⁶ Ω m² along c, 13.7 along a and 17.9 along b, with a harmonic mean of 14.3."]}, "run_times": {"this_property": ["r²SCAN single point with band energies, 10 runs (10 atoms, 180 k-points): from 8 s (bands at 152 k-points) to 35 s (bands at 1,222 k-points) on 16 vCPUs (AMD EPYC), summing to 3.6 min.", "BoltzTraP2, band interpolation and Boltzmann transport, 5 runs (10 atoms): from 8 s (6 bands, 65 irreducible k-points) to 60 s (7 bands, 2,445 irreducible k-points) on 4 vCPUs (AMD EPYC), summing to 2.0 min.", "Together these used 67 vCPU-minutes."]}}